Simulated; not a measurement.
{"formula": "Cs2MgGe3Se8", "space_group": "P2_12_12_1", "property": "an insulator's band gap by Slater's half-occupation idea, a semilocal stand-in for GW", "method": {"name": "the DFT-1/2 method, starting from the crystal as relaxed in r²SCAN+rVV10", "program": "VASP 6.6.1; Quantum ESPRESSO 7.5 for the free atoms' tabulated potentials", "run_in": "PBEsol-1/2", "in_general": "Ferreira, Marques and Teles's method (2008) adds to PBEsol the change in an atom's potential on losing half an electron, cut off to give the widest gap. It is self-consistent, without spin–orbit coupling. Against Tran and Blaha's measured gaps (2017), ours average 0.3 eV too wide for 32 semiconductors (at worst 1.0), and too narrow for five wide-gap oxides (0.5), seven wide-gap halides (1.0), and copper(I) oxide and halides (0.9). Quantum ESPRESSO's atomic code gives that change in the potential, and VASP the levels. Our own scripts trim the change, add it to the PAW data, choose the shells and radii, and find the band edges.", "caveats": ["Its base functional and its rule for d shells were kept here partly because the alternatives overshot measured gaps further, and this crystal may have been among those compared."]}, "caution": "Some of these results are doubtful; see the notes after them.", "structure": {"cell": {"a": 7.677, "b": 12.608, "c": 17.796}, "sites": [["Cs", "4a", 0.2292, 0.1865, 0.3487], ["Cs", "4a", 0.243, 0.122, 0.947], ["Mg", "4a", 0.0151, 0.0013, 0.6531], ["Ge", "4a", 0.0136, 0.5252, 0.3459], ["Ge", "4a", 0.2363, 0.5527, 0.6767], ["Ge", "4a", 0.241, 0.5614, 0.0168], ["Se", "4a", -0.0026, 0.4007, 0.4496], ["Se", "4a", 0.0066, 0.9105, 0.2632], ["Se", "4a", 0.0074, 0.1247, 0.7679], ["Se", "4a", 0.0145, 0.1226, 0.5361], ["Se", "4a", 0.2203, 0.3688, 0.6409], ["Se", "4a", 0.2321, 0.1324, 0.151], ["Se", "4a", 0.2342, 0.3774, 0.0512], ["Se", "4a", 0.2397, 0.3703, 0.8427]], "relaxed_in": "r²SCAN+rVV10", "starting_structure": "a measured one from the Crystallography Open Database"}, "values": {"band_gap_in_PBEsol-1/2_in_eV": 2.2, "excess_of_the_least_direct_gap_over_the_band_gap_in_PBEsol-1/2_in_eV": 0}, "notes_on_the_results": {"notes": ["Band gap in PBEsol-1/2, by VASP, on the structure that r²SCAN+rVV10 gave: 2.20 eV, direct, at a point near k = (0, 0.39, 0). Here k is in the reciprocal axes of the conventional cell.", "In plain PBEsol, the valence top's projection on the atoms' orbitals is 97% Se p. Half an electron was taken from Se 4p.", "The radius was scanned on a coarser k-mesh, where plain PBEsol gives a gap of 1.48 eV. With Se 4p's potential cut off at 1.66, 1.94 and 2.27 Å, the gap is 2.13, 2.24 and 2.12 eV, so 1.93 Å was taken, at the peak of a curve through those.", "With the correction, the projection is 95% Se p at the valence top, and 52% Se p and 37% Ge s at the conduction bottom. Both edges have much Se p in them. The correction lowers all of a shell's orbitals alike, so the method is unreliable for such a gap.", "Band gap in r²SCAN+rVV10 itself, by our DFT code in the ground state: 1.88 eV, direct, at Γ."], "on_the_method": {"caveats": ["With the correction, the projection is 95% Se p at the valence top, and 52% Se p and 37% Ge s at the conduction bottom. Both edges have much Se p in them. The correction lowers all of a shell's orbitals alike, so the method is unreliable for such a gap."]}}, "run_times": {"this_calculation": ["VASP, PBEsol-1/2 ground state and band-edge search, with the coarser runs that choose the correction (56 atoms, 8 k-points): 1.9 h on 60 vCPUs (AMD EPYC)."]}}